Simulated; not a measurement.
{"formula": "Sr2Ir7In12", "space_group": "P-6", "property": "plasma frequency and Fermi velocity", "method": {"name": "r²SCAN", "program": "The DFT code and BoltzTraP2 26.3.1", "known_error": "In our tests on 28 metals, its plasma frequencies missed the measured ones by 13% in the median and were mostly too high, most of all in the magnets Fe and FeSn, at 1.7 and 2.6 times the measured."}, "notes": ["BoltzTraP2 interpolated the bands from 416 irreducible k-points. The sums over the Fermi surface are at 300 K, without spin–orbit coupling. The plasma frequency is Drude's, unscreened. All electrons are taken to have one mean free path λ, which isn't calculated. Correlations that make electrons heavier are left out."], "structure": {"cell": {"a": 10.927, "c": 4.284}, "sites": [["Sr", "1a", 0, 0, 0], ["Sr", "1d", "1/3", "2/3", 0.5], ["Ir", "1e", "2/3", "1/3", 0], ["Ir", "3j", 0.043, 0.448, 0], ["Ir", "3k", 0.2537, 0.2307, 0.5], ["In", "3j", 0.1334, 0.7311, 0], ["In", "3j", 0.3831, 0.1937, 0], ["In", "3k", 0.0326, 0.2758, 0.5], ["In", "3k", 0.5414, 0.4231, 0.5]], "relaxed_in": "r²SCAN", "starting_structure": "a calculated one from the Alexandria database"}, "values": {"plasma_frequency_eV": 3.44, "rms_fermi_velocity_1e5_m_per_s": 4.3, "resistivity_times_mean_free_path_1e-16_ohm_m2": 19.3, "lowest_plasma_frequency_eV": 2.64, "highest_plasma_frequency_eV": 4.64, "resistivity_times_mean_free_path_along_best_axis_1e-16_ohm_m2": 11.5, "resistivity_times_mean_free_path_along_worst_axis_1e-16_ohm_m2": 29.2}, "ground_state": {"method": "r²SCAN", "program": "dft", "energy_above_hull_meV_per_atom": 31, "magnetic_order": "none"}, "notes_on_the_results": {"notes": ["The plasma frequency is 2.64 eV in the ab plane and 4.64 along c, with a root mean square of 3.44. On their own k-mesh, these sums have 0.52 states per eV and atom at the Fermi level.", "The resistivity times λ is 29.2 × 10⁻¹⁶ Ω m² in the ab plane and 11.5 along c, with a harmonic mean of 19.3."]}, "run_times": {"this_property": ["r²SCAN single point with band energies, 7 runs (21 atoms, 144 k-points): from 31 s (bands at 30 k-points) to 5.5 min (bands at 416 k-points) on 16 vCPUs (Intel Xeon), summing to 22 min.", "BoltzTraP2, band interpolation and Boltzmann transport, 4 runs (21 atoms, 11 bands): from 3 s (30 irreducible k-points) to 11 s (168 irreducible k-points) on 4 vCPUs (Intel Xeon), summing to 23 s.", "Together these used 5.9 vCPU-hours."]}}